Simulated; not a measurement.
{"formula": "Hf2InC", "space_group": "P6_3/mmc", "property": "sound speeds, the Debye temperature, and rough estimates of the thermal conductivity", "method": {"name": "Christoffel's equation for sound, starting from the crystal as relaxed in PBEsol", "program": "dft", "run_in": "PBEsol", "by_quantity": ["Debye temperature, longitudinal speed of sound, transverse speed of sound: PBEsol, from the elastic constants"], "in_general": "The elastic constants, from strained cells in the ground state's own method, give the speeds and the Debye temperature. Cahill's model gives the conductivity of a glass, and Slack's formula a rough one for the crystal, with no scattering calculated and the anharmonicity guessed from Poisson's ratio. In our test on 51 measured crystals, with r²SCAN's elastic constants, Slack's was typically off by a factor of 2.6, either way. The ground state's own program gives the stresses. Our own scripts fit the elastic constants to them, and apply the published formulas."}, "structure": {"cell": {"a": 3.289, "c": 14.7}, "sites": [["Hf", "4f", "1/3", "2/3", 0.5825], ["In", "2c", "1/3", "2/3", 0.25], ["C", "2a", 0, 0, 0]], "relaxed_in": "PBEsol", "starting_structure": "a calculated one from the Materials Project"}, "values": {"longitudinal_sound_speed_of_a_polycrystal_in_km/s": 4.84, "shear_sound_speed_of_a_polycrystal_in_km/s": 2.93, "Debye_mean_of_the_sound_speeds_in_km/s": 3.23, "highest_sound_speed_in_any_direction_in_km/s": 5.02, "lowest_sound_speed_in_any_direction_in_km/s": 2.76, "acoustic_impedance_of_a_polycrystal_in_MRayl": 56.5, "Debye_temperature_from_the_elastic_constants_in_K": 373, "least_lattice_thermal_conductivity_at_300_K_by_Cahill's_model_in_W/(m_K)": 0.82, "lattice_thermal_conductivity_at_300_K_by_Slack's_formula_in_W/(m_K)": null}, "notes_on_the_results": {"notes": ["Sound, from the elastic constants by the DFT code's PBEsol: in a polycrystal 4.84 km/s lengthwise and 2.93 in shear, from a bulk modulus of 140 GPa, a shear modulus of 100 GPa and a density of 11.66 g/cm³. Its acoustic impedance is 56.5 MRayl.", "The three waves' speeds in km/s are 5.02, 3.10 and 2.76 along a; 4.72, 2.76 and 2.76 along c. Over all directions they range from 2.76 to 5.02.", "Debye temperature: 373 K, from a mean speed of 3.23 km/s, which is over the single crystal's directions and weights the slowest waves most.", "Cahill's model gives 0.82 W/(m K) at 300 K for the conductivity that its lattice would have as a glass, which is roughly the least that it could have.", "In PBEsol it is a metal, whose electrons carry and scatter heat, so Slack's estimate is left out."]}, "run_times": {"this_calculation": ["PBEsol relaxation in a fixed cell for the elastic constants, 4 runs (8 atoms, 2,205 k-points): from 12 s (3 steps) to 2.6 min (5 steps) on 16 vCPUs, summing to 4.5 min."]}}